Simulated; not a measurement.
{"formula": "Y3BiO3", "space_group": "C2/m", "property": "point defect", "of": {"defect": "Bi vacancy"}, "method": {"name": "HSE06 supercell at one k-point, with the atoms held where r²SCAN left them after a search in PBEsol, and corrected for its size", "program": "VASP 6.6.1, with our DFT code for the band gap and the permittivities, and pydefect 0.10.1 for the correction", "known_error": "Seven anion vacancies' levels were 0.5 eV from measured ones on average."}, "notes": ["Charges from +3 to +1 were calculated, in a supercell of 70 atoms whose images lie 11.7 Å apart. There, at one mean-value k-point, away from Γ, VASP relaxed five defect structures with PBEsol, and then, with r²SCAN, the best at each charge that the defect held. A relaxation stops, often at its first step in the second functional, once it is predicted to gain under 4 meV more in the first or 8 meV in the second, and that gain is counted. One that runs out of steps may have up to 50 meV left. The size correction (after Kumagai and Oba) uses a static permittivity of 21 to 29 by axis.", "VASP then ran HSE06 on one of the defect's structures and on the perfect cell, with the atoms held. Those are the states that were stable in r²SCAN or might become so, and the hybrid hasn't tested any other charge. The valence-band top is the perfect cell's highest level, moved by r²SCAN's step from its k-point to the true top, and the gap of 0.7 eV is HSE06's by our DFT code. These values leave out spin–orbit coupling, which hardly changes the ground state's gap."], "caution": "Some of these results are doubtful; see the notes after them.", "structure": {"cell": {"a": 13.114, "b": 3.897, "c": 11.737, "beta": 118.43}, "sites": [["Y", "4i", 0.1221, 0, 0.4403], ["Y", "4i", 0.1291, 0, 0.9038], ["Y", "4i", 0.3459, 0, 0.795], ["Bi", "4i", 0.3815, 0, 0.3197], ["O", "4i", 0.0623, 0, 0.1911], ["O", "4i", 0.3108, 0, 0.5922], ["O", "4i", 0.3374, 0, 0.9857]], "relaxed_in": "r²SCAN", "starting_structure": "a guess, made by putting other elements into another crystal's structure, and relaxing or resizing it with learned potentials"}, "values": {"host_band_gap_eV": 0.71, "stable_charges": null, "transition_levels": [{"charges": "+1/0", "above_valence_band_eV": null, "below_conduction_band_eV": null}]}, "ground_state": {"method": "r²SCAN", "program": "our DFT code", "energy_above_hull_meV_per_atom": 36, "magnetic_order": "none"}, "notes_on_the_results": {"notes": ["The study in r²SCAN has these doubts. A separate search, for the crystal's doping limits, found this defect lower, with a formation energy at the valence-band top of 1.66 eV at a charge of −3. So which charges are stable isn't settled, nor is any level or energy that this undercuts. With the Fermi level at the conduction-band bottom, O on Bi's site and a distant vacancy of O together cost 0.6 eV less, so there this vacancy may turn into such a pair. The hybrid ran only on its structures, so a level beside a charge of +1, 0 and −3 isn't settled here either.", "As the Fermi level rises through the gap, the defect's charge seems to go from +1 to 0. (+1/0) isn't settled: at a charge of 0, not every starting structure settled in the search for a distortion that traps its electron. It isn't known whether the defect can turn negative.", "Counting from the valence-band top, the study from r²SCAN's energies, in the same gap, has (+1/0) not settled.", "At a charge of +1, its 8 nearest Y (at first 3.22 to 3.44 Å away) move by under 0.05 Å on average, its 10 nearest O (at first 3.66 to 3.89 Å away) move about 0.05 Å inwards, and its 3 nearest Bi (at first 3.89 Å away) move about 0.15 Å inwards.", "The remaining notes are on the crystal's structure and ground state.", "In r²SCAN, a gap as narrow as this crystal's is often half the real one, or less."]}, "run_times": {"this_property": ["Our DFT code, r²SCAN single point (14 atoms, 36 k-points): 9 s on 4 vCPUs (AMD EPYC).", "Our DFT code, HSE06 single point with band energies, 2 runs (14 atoms, 81 k-points): 3.1 min (bands at 3 k-points) and 4.1 min (bands at 1 k-point) on 16 vCPUs (AMD EPYC).", "Our DFT code, r²SCAN single point with band energies (14 atoms, 100 k-points, bands at 4 k-points): 19 s on 4 vCPUs (AMD EPYC).", "Our DFT code, r²SCAN DFPT Γ-point phonons, permittivity and Born charges with their ground state (14 atoms, 108 k-points, 192-point k-mesh for the density and further k-points of its own for the field's response): 4.4 min on 16 vCPUs (AMD EPYC).", "pydefect, finite-size charge corrections, 7 runs: 2 s each on 4 vCPUs, summing to 14 s.", "Its runs, timed or not, include those on the perfect crystal, and the semilocal search for the defect's structures."]}}